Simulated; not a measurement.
{"formula": "ScZrPdAu", "space_group": "Pmm2", "property": "plasma frequency and Fermi velocity", "method": {"name": "r²SCAN", "program": "The DFT code and BoltzTraP2 26.3.1", "known_error": "In our tests on 28 metals, its plasma frequencies missed the measured ones by 13% in the median and were mostly too high, most of all in the magnets Fe and FeSn, at 1.7 and 2.6 times the measured."}, "notes": ["BoltzTraP2 interpolated the bands from 2147 irreducible k-points. The sums over the Fermi surface are at 300 K, without spin–orbit coupling. The plasma frequency is Drude's, unscreened. All electrons are taken to have one mean free path λ, which isn't calculated. Correlations that make electrons heavier are left out.", "These are the figures of the magnetic order that is given, and can change much with that order.", "The remaining notes are on the crystal's structure and ground state.", "r²SCAN can give a metal moments that are too large, or that the real one lacks, and can choose the wrong order."], "caution": "The crystal's structure or ground state is in some doubt; see the notes after the results.", "structure": {"cell": {"a": 3.281, "b": 6.533, "c": 7.053}, "sites": [["Sc", "2g", 0, 0.2387, 0], ["Zr", "2g", 0, 0.2708, 0.4837], ["Pd", "1c", 0.5, 0, 0.2624], ["Pd", "1d", 0.5, 0.5, 0.2047], ["Au", "1c", 0.5, 0, 0.7222], ["Au", "1d", 0.5, 0.5, 0.7763]], "relaxed_in": "r²SCAN", "starting_structure": "a calculated one from the Alexandria database"}, "values": {"plasma_frequency_eV": 3.61, "rms_fermi_velocity_1e5_m_per_s": 3.67, "resistivity_times_mean_free_path_1e-16_ohm_m2": 15.2, "lowest_plasma_frequency_eV": 2.58, "highest_plasma_frequency_eV": 4.56, "resistivity_times_mean_free_path_along_best_axis_1e-16_ohm_m2": 10.4, "resistivity_times_mean_free_path_along_worst_axis_1e-16_ohm_m2": 25.0}, "ground_state": {"method": "r²SCAN", "program": "dft", "energy_above_hull_meV_per_atom": 54, "magnetic_order": "antiferromagnetic"}, "notes_on_the_results": {"notes": ["The plasma frequency is 4.56 eV along a, 3.42 along b and 2.58 along c, with a root mean square of 3.61. On their own k-mesh, these sums have 0.70 states per eV and atom at the Fermi level.", "The resistivity times λ is 10.4 × 10⁻¹⁶ Ω m² along a, 16.1 along b and 25.0 along c, with a harmonic mean of 15.2.", "The remaining notes are on the crystal's structure and ground state.", "The crystal's relaxation began in space group P4mm with 4 atoms in the primitive cell, and didn't keep that symmetry.", "The pattern of the opposed spins is in doubt, since the order that was lowest in rougher runs seems to lack a change of structure by which the ground state gained.", "Against the structure on which the magnetic orders were first compared, the lowest one's relaxation strains the crystal by up to 1.3% and shifts atoms by up to 0.27 Å."]}, "run_times": {"this_property": ["r²SCAN single point with band energies, 14 runs (16 atoms, 768 k-points, spin-polarised): from 1.9 min (bands at 52 k-points) to 4.5 min (bands at 429 k-points) on 16 vCPUs (AMD EPYC), summing to 49 min.", "BoltzTraP2, band interpolation and Boltzmann transport, 5 runs (16 atoms, 24 bands): from 4 s (52 irreducible k-points) to 42 s (2,147 irreducible k-points) on 4 vCPUs, summing to 68 s.", "Together these used 13 vCPU-hours."]}}